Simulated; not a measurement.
{"formula": "Ca5Au4Zn", "space_group": "P4/mmm", "property": "electric field gradients and quadrupole couplings", "method": {"name": "r²SCAN", "program": "dft", "known_error": "These runs use's own PAW data, which differ from the ground state's."}, "notes": ["The gradients are for atoms at rest. Vzz is the tensor's principal value of largest size. A coupling is the size of eQVzz/h, for the isotope's tabulated quadrupole moment Q (Stone, IAEA, INDC(NDS)-0833, 2021). A site's number counts its element's sites in the structure's order.", "Spin–orbit coupling is left out, which can move the gradients at and beside Au. In our tests it moved some heavy elements' by next to nothing, and Bi's in Bi₂Se₃ by over half."], "caution": "Some of these results are doubtful; see the notes after them.", "values": {"sites": {"Ca1": {"Vzz_1e21_V_per_m2": null}, "Ca2": {"Vzz_1e21_V_per_m2": null}, "Ca3": {"Vzz_1e21_V_per_m2": null}, "Au1": {"Vzz_1e21_V_per_m2": -1.21, "asymmetry": 0.0, "Vzz_axis": "along c", "isotope": "197Au", "quadrupole_coupling_size_MHz": 16.0, "highest_NQR_line_MHz": 7.98}, "Au2": {"Vzz_1e21_V_per_m2": -4.6, "asymmetry": 0.0, "Vzz_axis": "along c", "isotope": "197Au", "quadrupole_coupling_size_MHz": 60.8, "highest_NQR_line_MHz": 30.4}, "Zn": {"Vzz_1e21_V_per_m2": 1.04, "asymmetry": 0.0, "isotope": "67Zn", "quadrupole_coupling_size_MHz": 3.06, "highest_NQR_line_MHz": 0.917}}}, "structure": {"cell": {"a": 3.622, "c": 18.001}, "sites": [["Ca", "1a", 0, 0, 0], ["Ca", "2g", 0, 0, 0.1988], ["Ca", "2g", 0, 0, 0.3968], ["Au", "2h", 0.5, 0.5, 0.0992], ["Au", "2h", 0.5, 0.5, 0.2992], ["Zn", "1d", 0.5, 0.5, 0.5]], "relaxed_in": "r²SCAN", "starting_structure": "a calculated one from the Alexandria database"}, "ground_state": {"method": "r²SCAN", "program": "dft", "energy_above_hull_meV_per_atom": 53, "magnetic_order": "none"}, "notes_on_the_results": {"notes": ["In 10²¹ V/m², Vzz comes out as +0.21 (asymmetry 0.00) at Ca1, +0.21 (asymmetry 0.00) at Ca2 and +0.03 (asymmetry 0.00) at Ca3. That isn't given as a value, since it changes much with the k-points.", "By Löwdin's projections in the DFT code, Au1's d orbitals hold 9.71 electrons, and dxy + dx²−y² − (dxz + dyz)/2 − dz² is 0.00, with z along the axis of Vzz; Au2's d orbitals hold 9.71 electrons, and dxy + dx²−y² − (dxz + dyz)/2 − dz² is 0.00, with z along the axis of Vzz. These counts move charge from anions to cations, so they compare only between sites with like neighbours, and to about 0.03 electron. A positive imbalance makes Vzz more positive, but uneven p orbitals, which aren't counted, often outweigh it.", "The gradient at Au1 and Au2 is less sure than the known error says. Those of linear gold(I) were 11 to 38% too small, and those of square-planar gold(III) up to 1.9 mm/s off, most of all where the measured one is near zero.", "At Zn, a coarser mesh of k-points may change the gradient by up to a quarter, or by 0.04 × 10²¹ V/m² where it is small."]}, "run_times": {"this_property": ["r²SCAN single point with electric field gradients (10 atoms, 1,734 k-points): 2.8 min on 4 vCPUs (Intel Xeon).", "r²SCAN single point with electric field gradients on a coarser k-mesh as a check (10 atoms, 784 k-points): 88 s on 4 vCPUs (Intel Xeon).", "r²SCAN single point (10 atoms, 392 k-points): 27 s on 4 vCPUs (AMD EPYC).", "Together these used 19 vCPU-minutes."]}}